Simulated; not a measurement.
{"formula": "MnFeGe", "space_group": "P-3m1", "property": "surface energy and work function", "of": {"face": "(1 0 -1 1)", "terminations": ["Mn, with Ge at 0.21 Å beneath it as cut", "Ge, with Fe at 1.17 Å beneath it as cut"]}, "method": {"name": "r²SCAN on a slab", "program": "dft", "known_error": "In our r²SCAN tests on four faces of Fe and Ni, work functions were 0.25 to 1.0 eV too low, and Fe's mean surface energy matched measurement; other magnets' are untested."}, "notes": ["The slab was started in the crystal's magnetic order, and no other was tried at the face.", "The surface stress is rough: in our test on one face of a metal, it went from 0.8 to 1.9 N/m with the mesh and the thickness.", "The moments are sizes, for each element's outermost atoms, however deep those lie. Each is within a sphere whose radius is about 0.4 of its atom's shortest bond, so a change in that bond at the face changes the value by that alone.", "The cut breaks 26.4 Mn–Ge (2.70 to 2.76 Å), 18.9 Mn–Fe (2.62 to 2.87 Å), 15.1 Fe–Ge (2.41 to 2.86 Å) and 3.8 Mn–Mn (2.66 Å) bonds per nm², for the two new faces together.", "The slab's two sides differ, so its energy and stress are their means, and any pair of numbers is in the order of the terminations.", "The slab is bare and stoichiometric. A learned potential (PET-OMat) chose its cut and starting positions, from which r²SCAN relaxed it, with its middle held. A reconstruction may have been missed, and no other thickness was tried.", "The remaining notes are on the crystal's structure and ground state.", "r²SCAN puts the magnetic metals Cr, Fe and Co too low in energy beside many of their compounds, so one that has been made can seem unstable, most of all where that element is among its competing phases.", "r²SCAN can give a metal moments that are too large, or that the real one lacks, and can choose the wrong order.", "r²SCAN's large moments on Mn made several metals' volumes over 5% too large in our tests."], "caution": "The crystal's structure or ground state is in some doubt; see the notes after the results.", "structure": {"cell": {"a": 4.133, "c": 5.323}, "sites": [["Mn", "1a", 0, 0, 0], ["Mn", "1b", 0, 0, 0.5], ["Fe", "2d", "1/3", "2/3", 0.2015], ["Ge", "2d", "1/3", "2/3", 0.7387]], "relaxed_in": "r²SCAN", "starting_structure": "a calculated one from the Open Quantum Materials Database", "slab": {"atoms": 24, "thickness_A": 11.9, "surface_cell": {"a": 4.13, "b": 6.74, "gamma": 72.1}}}, "values": {"mean_surface_energy_J_per_m2": 1.59, "work_function_eV": [4.12, 4.83], "mean_tensile_surface_stress_averaged_over_directions_N_per_m": 1.3, "outer_atoms_move_out_from_slab_middle_A": [{"Mn": -0.1}, {"Ge": -0.01}], "moment_within_spheres_of_topmost_atoms_μB": [{"Mn": 3.75, "Fe": 2.31}, {"Mn": 4.1, "Fe": 2.52}], "their_moment_within_spheres_in_the_crystal_μB": [{"Mn": 3.21, "Fe": 1.99}, {"Mn": 3.74, "Fe": 1.99}]}, "ground_state": {"method": "r²SCAN", "program": "dft", "energy_above_hull_meV_per_atom": 97, "magnetic_order": "ferrimagnetic"}, "notes_on_the_results": {"notes": ["Another cut of this face gives 1.44 J/m².", "The remaining notes are on the crystal's structure and ground state.", "The crystal's relaxation began in space group P6_3/mmc with 6 atoms in the primitive cell, and didn't keep that symmetry.", "The crystal lies 97 meV per atom above another structure of this formula, one built by analogy with a form of MnNiGe, in space group Pnma.", "Against the structure on which the magnetic orders were first compared, the lowest one's relaxation strains the crystal by up to 1.3% and shifts atoms by up to 0.26 Å."]}, "run_times": {"this_property": ["The learned potential PET-OMat, first guess at the structure, which DFT may not use (6 atoms): 11 s on 4 vCPUs (Intel Xeon).", "The learned potential PET-OMat, screening and relaxations of candidate slabs, 3 runs (at most 96 atoms): from 28 s (1 face) to 3.7 min (12 faces) on 16 vCPUs, summing to 5.0 min.", "r²SCAN relaxation in a fixed cell, 6 runs (spin-polarised, cell with vacuum): from 2.6 min (18 atoms, 63 k-points, 5 steps) to 2.0 h (48 atoms, 30 k-points, 18 steps) on 16 vCPUs, summing to 3.3 h.", "r²SCAN single point, 11 runs (spin-polarised): from 18 s (6 atoms, 2,548 k-points) to 9.4 min (36 atoms, 77 k-points, cell with vacuum) on 16 vCPUs, summing to 39 min.", "r²SCAN single point (48 atoms, 63 k-points, spin-polarised, cell with vacuum): 11 min on 32 vCPUs (Intel Xeon).", "Together these used 71 vCPU-hours.", "These runs were for 6 cuts of its faces together."]}}